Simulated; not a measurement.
{"compound": "Cr(C12H20N)2", "formula": "C24H40CrN2", "g_per_mol": 408.6, "ligands_with_charges_guessed_from_their_bond_lengths": {"C12H20N": "CC(C)(C)c1ccc(C(C)(C)C)[n-]1, bound by 4 C and 1 N"}, "crystal": "The start is a measured structure (at 100 K, Kreye et al., 2014, doi:10.1039/c4dt00533c; COD 7030454). As it's used here, it's in P-42_1c and is made of molecules, with 4 C24H40CrN2 in a primitive cell.", "method": "Plane-wave PAW DFT in VASP 6.6.1, at 520 eV, without spin–orbit coupling. rev-vdW-DF2 relaxed the crystal, with its cell and in its starting symmetry unless a mode at Γ proved clearly unstable, and the free molecule. r²SCAN-D4, r²SCAN+rVV10 and, in all but the dearest crystals, PBE0-D4 are single points on those structures. The compound is taken to stay this crystal and to evaporate whole: melting, other crystal forms, the loss of a ligand and decomposition weren't calculated, so a value doesn't show that it can be sublimed. Each molecule is in a cube that keeps it over 9 Å from its images, with a dipole correction. The crystal's k-mesh is 2×2×1 for its energies, in a primitive cell of 8.6×8.6×30.6 Å, and repeats over at least 10.5 Å for its relaxation. PBE0's exact exchange is cut off at 7 Å in both phases. No larger or smaller molecule was tried in the vapour. Its vibrations weren't calculated, so it has no vapour pressure, and the crystal's stability is untested.", "known_errors": ["In a check against measurements, rev-vdW-DF2 met our marks for enthalpies and temperatures, but missed our mark for changes between like compounds. They're mostly halides, carbonyls, cyclopentadienyls and β-diketonates, with no amide or alkoxide. Some vibrations, single points and gases' shapes were redone after its first scores.", "On 69 measured crystals the enthalpy's mean error was 13% in rev-vdW-DF2, 13% in r²SCAN-D4, 19% in r²SCAN+rVV10 and 11% in PBE0-D4, with biases of +8%, +3%, +17% and +3%. Part of that is the measurements', as two of one compound differ by 13% on average, in the 39 that have several. In rev-vdW-DF2 the change between 92 like pairs was off by 14 kJ/mol (81% of its mean size), with the right sign in 40 of the 53 changes of 10 kJ/mol or more.", "On 29, the kelvins at which a measured pressure is reached were off by 8%, 12%, 8% and 12%, in that order of methods, and the pressures by a mean 1.0, 1.6, 1.0 and 1.7 powers of ten. For the 16 metal-organics, hypothetical packings included, log10 of the calculated pressure over the measured one averaged +1.2, +1.9, +0.1 and +2.4, and 9 M(acac)3's entropies of sublimation were 12 to 20% too high, which r²SCAN+rVV10's high enthalpies offset.", "Hypothetical packings were off by 24% in 25 enthalpies and 15% in 6 temperatures, in rev-vdW-DF2. The worst temperature, ZrBr4's, was off by -44%.", "A second DFT program, our DFT code, repeated 44 early crystals' static energies on the same structures. It differed by a mean 1.5% in r²SCAN+rVV10, but was always lower in rev-vdW-DF2: by 4 to 7% for compounds with carbon, and by up to 18% for halides.", "In small crystals, 680 eV (six tested) or finer grids (five) moved the static energies by 0.6% at most. Another 3 Å on the least vacuum and the mesh's least repeat (eleven) moved them by up to 0.3%, or 2% in SbI3. A larger cell for the vibrations moved six crystals' entropies by up to 1.6%, and their lowest optical modes by up to 7%, but in 39 whose first cell had forces of over 0.04 eV/Å it moved the entropy by up to 6%, and in 17 of those a low mode by 10 to 58%. ", "For a random 30 early molecules of over 35 atoms, a longer search of the gas's shapes, from another seed, gained at most 0.6 kJ/mol (0.3% of the static energy). "], "spin": {"net_unpaired_electrons": "2", "about": "The lowest that was found in r²SCAN, for the molecule in its starting shape. It's held in both phases, with the crystal's molecules parallel.", "others_in_kJ_per_mol_above_it": {"4": 112, "0": 143}}, "sublimation": [{"change": "Cr(C12H20N)2, crystal → Cr(C12H20N)2, gas", "static_energy_kJ_per_mol": {"rev-vdW-DF2": 133.0, "r²SCAN-D4": 113.8, "r²SCAN+rVV10": 136.5, "PBE0-D4": 107.9, "range": "28.6 kJ/mol, 23% of their mean size"}, "enthalpy_at_298_K_kJ_per_mol_guessed_as_2RT_less": {"rev-vdW-DF2": 128.1, "r²SCAN-D4": 108.8, "r²SCAN+rVV10": 131.6, "PBE0-D4": 102.9, "range": "28.7 kJ/mol, 24% of their mean size"}}], "parts_of_the_first_static_energy_kJ_per_mol": {"parting_the_rigid_molecules_in_rev-vdW-DF2": 135.7, "their_relaxing_in_the_gas_in_rev-vdW-DF2": -2.7, "the_D4_term_of_r²SCAN-D4": 83.9, "the_D4_term_of_PBE0-D4": 128.5}, "in_rev-vdW-DF2": {"mean_bonds_Å": {"measured": {"Cr–N": 2.19, "Cr–C": 2.154}, "relaxed_crystal": {"Cr–N": 2.185, "Cr–C": 2.136}, "gas": {"Cr–N": 2.175, "Cr–C": 2.137}}, "crystal": {"density_g_per_cm3": 1.197, "short_contacts_between_molecules_Å": {"C···H": 2.74, "H···H": 2.21, "C···C": 3.53}, "space_group": "P-42_1c", "hall_symbol": "P -4 2n", "cell_Å_and_degrees": [8.605, 8.605, 30.614, 90.0, 90.0, 90.0], "fractional_sites": "Cr 0.5000 0.0000 0.8888; N 0.5510 0.2327 0.8641; C 0.2250 0.3811 0.8165; C 0.1973 0.0905 0.8087; C 0.4314 0.2288 0.7783; C 0.7316 0.4438 0.9371; C 0.7863 0.1775 0.9669; C 0.8718 0.2471 0.8913; C 0.3129 0.2244 0.8157; C 0.7441 0.2696 0.9257; C 0.3256 0.1708 0.9008; C 0.4497 0.1814 0.9324; C 0.3941 0.2061 0.8593; C 0.5873 0.2204 0.9081; H 0.3059 0.4785 0.8225; H 0.1356 0.3827 0.8423; H 0.1668 0.4008 0.7849; H 0.1053 0.0918 0.8337; H 0.1406 0.1018 0.7766; H 0.2563 0.9768 0.8102; H 0.5006 0.1213 0.7770; H 0.5128 0.3262 0.7825; H 0.3705 0.2428 0.7468; H 0.6439 0.4637 0.9628; H 0.6979 0.5125 0.9084; H 0.8447 0.4880 0.9490; H 0.7969 0.0526 0.9596; H 0.6990 0.1922 0.9930; H 0.8990 0.2180 0.9798; H 0.8427 0.3065 0.8606; H 0.8882 0.1228 0.8840; H 0.9822 0.2947 0.9038; H 0.2035 0.1482 0.9074; H 0.4397 0.1669 0.9675"}, "gas": {"Cr(C12H20N)2": {"search": "The learned potential OrbMol-v2 relaxed 32 shaken starts, with any groups turned, and no other isomer tried. DFT relaxed the shape that it has in the crystal's start, and the potential's lowest. They ended within 0.3 kJ/mol.", "ligand_atoms_at_bonding_distance": "Cr has 8 C and 2 N", "dipole_D_in_r²SCAN": 1.48, "structure_Å": "Cr -0.044 0.350 -0.007; N 1.963 -0.179 0.645; N -1.854 -0.684 -0.628; C 3.680 -1.440 -2.022; C 1.280 -2.038 -2.476; C 2.394 -2.783 -0.345; C 3.425 2.086 2.385; C 1.089 3.005 2.505; C 1.590 0.713 3.402; C -3.218 -2.229 2.093; C -0.747 -2.196 2.557; C -1.631 -3.274 0.462; C -3.824 1.080 -2.446; C -1.788 2.544 -2.612; C -1.701 0.167 -3.419; C 2.291 -1.657 -1.381; C 1.923 1.732 2.304; C -1.816 -2.119 1.454; C -2.281 1.112 -2.359; C 1.530 0.877 -1.355; C 1.403 1.849 -0.297; C -1.706 0.522 1.328; C -1.819 1.454 0.234; C 1.898 -0.352 -0.720; C 1.687 1.150 0.926; C -1.755 -0.783 0.742; C -1.915 0.660 -0.961; H 4.422 -1.156 -1.260; H 3.647 -0.644 -2.782; H 4.021 -2.368 -2.509; H 1.242 -1.275 -3.269; H 1.574 -2.991 -2.943; H 0.265 -2.145 -2.061; H 1.431 -2.954 0.159; H 3.135 -2.543 0.430; H 2.693 -3.718 -0.846; H 3.701 2.813 1.604; H 4.041 1.184 2.250; H 3.663 2.527 3.367; H 0.012 2.791 2.422; H 1.345 3.780 1.764; H 1.281 3.426 3.504; H 2.140 -0.226 3.247; H 0.515 0.479 3.405; H 1.859 1.124 4.388; H -4.004 -2.167 1.324; H -3.387 -1.421 2.822; H -3.321 -3.193 2.617; H -0.903 -1.418 3.321; H -0.798 -3.174 3.062; H 0.264 -2.064 2.142; H -0.654 -3.220 -0.039; H -2.405 -3.255 -0.318; H -1.692 -4.234 0.999; H -4.275 1.745 -1.692; H -4.198 0.059 -2.274; H -4.158 1.410 -3.443; H -0.692 2.607 -2.527; H -2.231 3.259 -1.900; H -2.073 2.866 -3.626; H -2.001 -0.872 -3.226; H -0.602 0.207 -3.418; H -2.059 0.461 -4.418; H 1.428 1.059 -2.422; H 1.169 2.905 -0.414; H -1.657 0.764 2.387; H -1.855 2.538 0.309"}}}, "run_times": ["r²SCAN single point on a molecule, to choose its spin, in VASP, 3 runs (67 atoms): 78 to 171 s each on 32 vCPUs (AMD EPYC).", "rev-vdW-DF2 relaxation of a crystal and its cell in VASP (268 atoms): 5,603 s on 32 vCPUs (AMD EPYC).", "single points on a crystal, up to r²SCAN+rVV10, in VASP (268 atoms): 2,556 s on 32 vCPUs (AMD EPYC).", "single points on a crystal, up to PBE0, in VASP (268 atoms): 13,419 s on 32 vCPUs (AMD EPYC).", "rev-vdW-DF2 single point on a molecule in its crystal's shape, in VASP (67 atoms): 1,872 s on 32 vCPUs (AMD EPYC).", "a search of a molecule's shapes, with the learned potential OrbMol-v2 (67 atoms): 339 s on 8 vCPUs (AMD EPYC).", "rev-vdW-DF2 relaxation of a molecule in VASP, 2 runs (67 atoms): 1,662 to 2,152 s each on 32 vCPUs (AMD EPYC, Intel Xeon).", "single points on a molecule, up to r²SCAN+rVV10, in VASP (67 atoms): 1,664 s on 32 vCPUs (AMD EPYC).", "single points on a molecule, up to PBE0, in VASP (67 atoms): 881 s on 32 vCPUs (AMD EPYC)."]}